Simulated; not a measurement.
{"formula": "Rb2ScTe3O12", "space_group": "R-3m", "property": "band gap", "method": {"name": "HSE06, without phonons or spin–orbit coupling", "program": "dft", "known_error": "In our tests HSE06 and r²SCAN disagreed on which magnets are half-metals, as on Co₂MnSi and Co₂FeSi, and we have no test of one spin's gap against measurement."}, "notes": ["HSE06 exaggerates a metal's splitting of the spins, and can make a half-metal of one that really has no such gap, or no moments.", "The calculation keeps the crystal's symmetry, so it could miss a gap that needs orbitals or charges to order, or atoms to pair.", "The remaining notes are on the crystal's structure and ground state.", "Without a U, r²SCAN can turn an insulating oxide or halide with moments into a metal.", "r²SCAN can give a metal moments that are too large, or that the real one lacks, and can choose the wrong order."], "caution": "The crystal's structure or ground state is in some doubt; see the notes after the results.", "structure": {"cell": {"a": 7.261, "c": 17.925}, "sites": [["Rb", "6c", 0, 0, 0.3731], ["Sc", "3a", 0, 0, 0], ["Te", "9d", 0.5, 0, 0.5], ["O", "18h", 0.1316, 0.8684, 0.187], ["O", "18h", 0.1368, 0.8632, 0.935]], "relaxed_in": "r²SCAN", "starting_structure": "a calculated one from the Alexandria database"}, "values": {"band_gap_eV": 0.0, "gap_of_one_spin_eV": 3.84, "sizes_of_the_largest_moments_within_atomic_spheres_μB": {"O": 0.12}}, "ground_state": {"method": "r²SCAN", "program": "dft", "energy_above_hull_meV_per_atom": 6, "band_gap_eV": 0.0, "band_gap_with_spin_orbit_eV": 0.0, "magnetic_order": "ferromagnetic", "kind_of_order_is_decided_in_this_method": false}, "notes_on_the_results": {"notes": ["It is a half-metal in HSE06: the majority spin has a gap of 3.84 eV, with the Fermi level about 0.5 eV above the gap's lower edge.", "In r²SCAN it is a half-metal too.", "The remaining notes are on the crystal's structure and ground state.", "The magnetic order is undecided, since the lowest states are too close to rank with confidence.", "The ground state's Fermi level lies about 0.2 eV below a gap of about 2.4 eV, with 1 hole between them for every 18 atoms."]}, "run_times": {"this_property": ["HSE06 single point with band energies (18 atoms, 4×4×4 k-mesh, bands at 5 k-points, spin-polarised): 91 s on 16 vCPUs (Intel Xeon)."]}}